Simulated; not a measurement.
{"formula": "Cs7Fe4S8", "space_group": "Cc", "property": "magnetic ordering temperature, exchange couplings and magnons", "method": {"name": "r²SCAN linear response, with a classical Monte Carlo", "program": "The DFT code and UppASD 6.0.2"}, "notes": ["These values belong to the calculated collinear order, which may well not be the real one, and another order would have others.", "The spins are turned slightly, with all the electrons free to relax, and the energy is mapped on E = −Σ J e·e over pairs of unit vectors, so a positive J favours parallel spins.", "The model leaves out anisotropy, which can hold a collinear order against a small gain.", "The Curie–Weiss temperature is much rougher than an ordering temperature, and can have the wrong sign where couplings compete.", "A coupling's neighbours are the number of such pairs that an atom of its first site has, on average.", "An element's sites are numbered as they come in the structure.", "The remaining notes are on the crystal's structure and ground state.", "r²SCAN's large moments can open a gap in a chalcogenide or pnictide of Fe, Co or Ni that is really a metal, as FeSe is, though a real gap may also be over twice as wide.", "r²SCAN+rVV10 can choose the wrong magnetic order, or give one to a crystal that really has none.", "r²SCAN puts the magnetic metals Cr, Fe and Co too low in energy beside many of their compounds, so this crystal's energy above the hull may be too high."], "caution": "Some of these results are doubtful; see the notes after them.", "values": {"curie_temperature_K": null, "mean_field_temperature_K": null, "curie_weiss_temperature_K": 72, "model_keeps_the_order": false, "magnon_bandwidth_meV": null, "mean_spins_with_what_they_induce_μB": {"Fe4": 3.74, "Fe1": 3.74, "Fe3": 3.75, "Fe2": 4.22}, "chief_couplings": [{"pair": "Fe4–Fe3", "distance_Å": 2.6, "neighbours": 1, "spins": "parallel", "J_meV": 137.5}, {"pair": "Fe4–Fe1", "distance_Å": 2.62, "neighbours": 1, "spins": "parallel", "J_meV": 132.6}, {"pair": "Fe1–Fe3", "distance_Å": 2.63, "neighbours": 1, "spins": "parallel", "J_meV": 127.3}, {"pair": "Fe1–Fe2", "distance_Å": 2.8, "neighbours": 1, "spins": "opposed", "J_meV": -106.1}, {"pair": "Fe1–Fe2", "distance_Å": 8.45, "neighbours": 1, "spins": "opposed", "J_meV": -0.5}, {"pair": "Fe4–Fe2", "distance_Å": 2.81, "neighbours": 1, "spins": "opposed", "J_meV": -103.2}, {"pair": "Fe4–Fe2", "distance_Å": 6.85, "neighbours": 1, "spins": "opposed", "J_meV": -0.42}, {"pair": "Fe3–Fe2", "distance_Å": 2.81, "neighbours": 1, "spins": "opposed", "J_meV": -103.7}, {"pair": "Fe2–Fe2", "distance_Å": 8.54, "neighbours": 2, "spins": "parallel", "J_meV": -0.21}, {"pair": "Fe2–Fe2", "distance_Å": 8.54, "neighbours": 2, "spins": "parallel", "J_meV": -0.16}]}, "structure": {"cell": {"a": 18.727, "b": 8.528, "c": 16.646, "beta": 117.3}, "sites": [["Cs", "4a", 0, 0.2264, 0], ["Cs", "4a", 0.0097, 0.228, 0.2355], ["Cs", "4a", 0.0116, 0.2546, 0.4739], ["Cs", "4a", 0.2466, 0.243, 0.0972], ["Cs", "4a", 0.2548, 0.2454, 0.3483], ["Cs", "4a", 0.2719, 0.2445, 0.6268], ["Cs", "4a", 0.2778, 0.2617, 0.8783], ["Fe", "4a", 0.0654, 0.1562, 0.7078], ["Fe", "4a", 0.0734, 0.3873, 0.8312], ["Fe", "4a", 0.453, 0.1276, 0.151], ["Fe", "4a", 0.4537, 0.3443, 0.2613], ["S", "4a", 0.0902, 0.4226, 0.7041], ["S", "4a", 0.0913, 0.1248, 0.8587], ["S", "4a", 0.1435, 0.0033, 0.6706], ["S", "4a", 0.1523, 0.4628, 0.4417], ["S", "4a", 0.3729, 0.0253, 0.5351], ["S", "4a", 0.378, 0.4995, 0.3009], ["S", "4a", 0.4277, 0.395, 0.1104], ["S", "4a", 0.4382, 0.078, 0.2817]], "relaxed_in": "r²SCAN+rVV10", "starting_structure": "a calculated one from the Materials Project"}, "ground_state": {"method": "r²SCAN+rVV10", "program": "dft", "energy_above_hull_meV_per_atom": 4, "magnetic_order": "ferrimagnetic", "kind_of_order_is_decided_in_this_method": false}, "notes_on_the_results": {"notes": ["In this calculation it is an insulator. The moments on S7 (0.31 μB), S6 (0.17 μB), S3 (0.17 μB), S5 (0.18 μB) and S4 (0.31 μB) count as induced, and not as spins. Induced moments are by Hirshfeld's partitioning.", "All of one atom's couplings add up to: Fe4 +373, Fe1 +366, Fe3 +367, Fe2 +314 meV. In such a sum each counts as positive where it favours this order. The model fades them out between 7 and 14 Å, and each sum is of the faded ones, though the chief couplings are given whole. In the model, parallel spins lie 157 meV per spin above this order, with the structure held.", "Cooled in UppASD, the model ends in a spiral or canted state, 0.20 meV per spin below this order. That gain is 0.1% of the cooled state's energy. In that state the Fe4–Fe2 pairs at 6.85 Å that are opposed in this order have a mean cosine of +0.44, and the Fe1–Fe2 pairs at 6.85 Å that are opposed in this order have a mean cosine of +0.44.", "In a classical Monte Carlo (UppASD) it is disordered even at a twenty-fifth of the 1380 K of mean field, so no ordering temperature or magnons are given. Its couplings of over a twentieth of the strongest join the spins only into small groups. In a ferrimagnet the Curie–Weiss temperature describes only the susceptibility far above the transition, and says little about the transition itself.", "The response is on a k-mesh of 30 points, with a smearing of 0.05 eV.", "With the same couplings, quantum spins that all had one S would have mean-field and Curie–Weiss temperatures (S + 1)/S times as large as these classical ones. But the model's moments differ in size, and if the real spins do too, no such factor holds.", "For Cr, Mn, Fe and Ni, r²SCAN's couplings are usually too strong (judging by Alaei et al., arXiv:2504.15764). Classical spins order too low, which partly hides that in the temperature.", "The remaining notes are on the crystal's structure and ground state.", "The crystal's relaxation began in space group C2/c with 38 atoms in the primitive cell, and didn't keep that symmetry.", "The magnetic order is undecided, since the lowest states are too close to rank with confidence."]}, "run_times": {"this_property": ["r²SCAN single point (38 atoms, 15 k-points, spin-polarised, light settings): 25 s on 16 vCPUs (AMD EPYC).", "r²SCAN single point with exchange couplings (38 atoms, 30 k-points, spin-polarised): 18 min on 16 vCPUs (Intel Xeon).", "UppASD, classical Heisenberg Monte Carlo temperature scan with the model's ground state (8 spins and 294 couplings per cell, supercells of some thousands of spins): 32 s on 2 vCPUs (AMD EPYC).", "Together these used 4.8 vCPU-hours."]}}